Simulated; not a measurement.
{"formula": "Y2Ni3Ge4", "space_group": "Cmce", "property": "optical response and colour of a metal", "method": {"name": "r²SCAN", "program": "dft", "known_error": "In our tests on 21 metals, its reflectance near 633 nm missed the measured one by 4 percentage points in the median, but by 19 to 28 in copper, TiN and AuAl₂, and in an earlier test by 38 in VN."}, "notes": ["The spectrum is that of independent particles, without local fields or spin–orbit coupling. The free electrons' damping isn't calculated, but taken as 0.1 eV. The transitions between bands are smeared by 0.1 eV, and their lifetimes, which would smooth peaks and dips, are left out.", "A reflectance is a flat surface's at normal incidence, and the colour is that of its mirror reflection in daylight. They and ε are means over polarisations. The film is free-standing and has that mean ε, and the sunlight is AM1.5G. The sphere is far smaller than the wavelength, and a value for a range is a mean over photon energy.", "The lowest plasmon is taken as the first energy at which ε₁ rises through zero with an ε₂ under 2, or under 5 if that zero is sharp. The strongest peak of energy loss can lie far higher. Over 8 eV ε₁ often grazes zero, so the plasmon can be many eV wide, and another zero could have counted. Its energy hasn't been tested against measurement."], "values": {"unscreened_plasma_energy_of_free_electrons_eV": 3.2, "least_unscreened_plasma_energy_over_polarisations_eV": 3.12, "polarisation_of_plasmon_and_onset": "none, as they are those of the mean ε", "lowest_plasmon_eV": 16.83, "interband_onset_eV": null, "reflectance_percent": {"450 nm": 46, "550 nm": 49, "633 nm": 56, "650 nm": 57}, "permittivity_at_633_nm": {"ε1": -2.9, "ε2": 20}, "interband_ε2": {"0.5 eV": 78, "0.75 eV": 47, "1 eV": 36, "1.25 eV": 31, "1.5 eV": 25, "2 eV": 19, "3 eV": 13, "5 eV": 9.9}, "plasmonic_quality_−ε1/ε2_at_633_nm": 0.15, "colour_CIELAB": {"L*": 76, "a*": 4, "b*": 4, "C*": 6}, "sunlight_absorbed_by_an_opaque_piece_percent": 43, "daylight_through_a_10_nm_film_percent": 28, "width_of_hyperbolic_range_eV": 0.0, "absorption_of_a_small_sphere_in_water_um2_per_um3": {"400 to 700 nm": 16, "700 to 1350 nm": 5.2}, "mean_interband_ε2_from_800_to_2500_nm": 40}, "structure": {"cell": {"a": 5.541, "b": 14.432, "c": 7.215}, "sites": [["Y", "8f", 0, 0.1109, 0.406], ["Ni", "4a", 0, 0, 0], ["Ni", "8e", 0.25, 0.2755, 0.25], ["Ge", "8e", 0.25, 0.4411, 0.25], ["Ge", "8f", 0, 0.1847, 0.024]], "relaxed_in": "r²SCAN", "starting_structure": "a calculated one from the Alexandria database"}, "ground_state": {"method": "r²SCAN", "program": "dft", "energy_above_hull_meV_per_atom": 103, "magnetic_order": "none"}, "notes_on_the_results": {"notes": ["The free electrons' plasma energy is 3.20 eV (3.3 along a, 3.1 along b and 3.2 along c). The mean ε₁ first rises through zero at 2.28 eV, but with an ε₂ of 15 that is too damped to count as a plasmon. The lowest zero that is sharp, or has little loss, is the plasmon at 16.83 eV.", "The mean ε₂ of the transitions between bands is already over 1 at 0.3 eV, the lowest energy that is looked at, so no onset is given. A clear window, in which it stays under 1 just above the plasmon, is looked for only where the plasmon lies under 5 eV.", "The absorption of a small sphere of it in water has no strong, clear peak between 0.5 and 5 eV, but rises to 52 μm² per μm³ by 5 eV. The sphere's plasmon needs ε₁ near −3.5 and a small ε₂.", "From 0.74 eV to 1.25 eV, ε₁ is negative for one polarisation and positive for another, and that is the widest of several such stretches. But to count as hyperbolic it has to be larger in size than ε₂ in both, and no such range is 0.05 eV wide. Within that stretch it comes nearest at 0.84 eV, where ε is −6.6 + 40i along a, 5.4 + 41i along b and −26 + 53i along c."]}, "run_times": {"this_property": ["r²SCAN single point with independent-particle optics (18 atoms, 216 k-points, 108-point k-mesh for the optics, 271 bands, k·p interpolation between the k-points): 60 s on 16 vCPUs (Intel Xeon)."]}}